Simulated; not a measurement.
{"molecule": "Zr(tBu)Cl3", "what": "The cross section and rate for the ionisation of (tert-butyl)trichlorozirconium by electrons, with its polarisability, in the gas", "formula": "C4H9Cl3Zr", "ligands": {"tBu": "tert-butyl"}, "about": "Each species is calculated as one molecule in vacuum, in its lowest form found. Molecules are chosen to fill series, and some have never been made.", "series": ["The ions of M(tBu)Cl3, in the gas", "The ions of ZrCl3X, in the gas"], "method": {"structure": "The lowest form found of the neutral, a singlet, from starts that the learned potential OrbMol-v2 proposed. It was relaxed in ωB97X-D3(BJ), in PySCF.", "cross_section": "The binary-encounter-Bethe (BEB) model of Kim and Rudd (Phys. Rev. A 50, 3954), a formula with no fitted constant, on the binding and kinetic energies of Hartree–Fock orbitals from PySCF 2.15.1. Those are in def2-TZVP. The level with the largest share (99%) of the orbital that ωB97X-D3(BJ)'s ion lacks is moved to ωB97M-V's vertical ionisation energy, as is any that lies above that, and the others keep Hartree–Fock's energies, which are often too deep. The rates depend strongly on those levels, so they're rougher than the peak. It's the total over all the ions that a collision gives, but leaves out excitation followed by autoionisation. Orbitals of like energies are listed together. Atoms beyond Ne have that basis uncontracted, and SBKJC core potentials, after Huo and Kim (Chem. Phys. Lett. 319, 576). Ionisation from those cores is left out.", "on_G₀W₀'s_levels": "The same sum, on ωB97X-D3(BJ)'s orbitals in that basis, with their binding energies from PySCF's G₀W₀ (density-fitted, by analytic continuation), and with no level moved. Each estimates a band of the photoelectron spectrum, without spin–orbit coupling, though beyond about 20 eV a real band often breaks up into satellites. Levels that DFT puts deeper than 40 eV only keep DFT's energies, and are marked so. A level's make-up is Löwdin's, in the free atoms' orbitals.", "dipole_and_polarisability": "ωB97M-V without its VV10 term, in PySCF, with all electrons in x2c-TZVPPall and diffuse functions. The polarisability is the electronic part alone, from the dipole in small static fields."}, "checks_against_measurements": ["On 1 measured peak cross section of a transition metal's compound, BEB on Hartree–Fock's levels is off by 0.30 Å² (2.0%), but that is too few to judge. BEB on G₀W₀'s levels is off by 9.7%.", "The rates, and the cross sections away from the peak, aren't checked.", "On 23 measured first photoelectron bands of transition metals' compounds (mostly closed shells), G₀W₀ is off by a mean of 0.25 eV (2.6%) and at most 0.7 eV, which passes the limit of 5% that was set beforehand. Their deeper levels aren't checked.", "On 16 measured polarisabilities (of hydrides, halides, three metallocenes and OsO4), ωB97M-V is off by a mean of 0.31 Å³ (3.6%), which passes the limit of 6% that was set beforehand, as do its trends. It had no case like this one, so this counts as unchecked."], "vertical_ionisation_energy_eV": {"ωB97M-V": 8.9, "PBE0-D3(BJ)": 8.74, "r²SCAN-D4": 8.58, "B2GP-PLYP-D3(BJ)": 8.87}, "Hartree–Fock_orbitals_[binding_eV,kinetic_eV,electrons]": [[10.0, 36.1, 2, "moved to the ionisation energy"], [12.5, 23.5, 2], [12.8, 23.8, 4], [13.2, 22.2, 2], [13.3, 30.2, 4], [13.4, 25.4, 4], [14.1, 26.2, 4], [14.4, 24.5, 2], [14.6, 28.2, 2], [15.2, 26.3, 4], [16.8, 25.6, 4], [17.3, 23.6, 2], [20.6, 35.6, 2], [25.9, 34.6, 4], [29.1, 16.5, 4], [29.4, 18.2, 2], [29.8, 31.8, 2], [43.3, 40.3, 6], [70.6, 27.7, 2], [305.8, 435.9, 8]], "BEB_cross_section_Å²": {"10 eV": 0.178, "12 eV": 0.508, "15 eV": 2.32, "20 eV": 7.77, "30 eV": 15.3, "50 eV": 21.6, "70 eV": 22.9, "100 eV": 22.3, "200 eV": 17.6, "500 eV": 10.2, "1000 eV": 6.18}, "its_peak": {"eV": 74, "Å²": 23.0}, "BEB_rate_coefficient_for_Maxwellian_electrons_m³_per_s": {"kT = 2 eV": {"value": 4.1e-16, "with_the_methods'_highest_and_lowest_ionisation_energies": [4.1e-16, 4.7e-16]}, "kT = 3 eV": {"value": 3.7e-15, "with_the_methods'_highest_and_lowest_ionisation_energies": [3.7e-15, 3.9e-15]}, "kT = 5 eV": {"value": 2.7e-14, "with_the_methods'_highest_and_lowest_ionisation_energies": [2.7e-14, 2.8e-14]}, "kT = 10 eV": {"value": 1.5e-13, "with_the_methods'_highest_and_lowest_ionisation_energies": [1.5e-13, 1.5e-13]}}, "on_G₀W₀'s_levels": {"G₀W₀_levels_[binding_eV,kinetic_eV,electrons,make-up]": [[9.1, 36.9, 2, "51% C 2p"], [11.7, 23.9, 2, "99% Cl 3p"], [11.9, 24.4, 4, "90% Cl 3p"], [12.3, 33.2, 4, "65% C 2p"], [12.4, 23.1, 6, "84% Cl 3p"], [13.1, 25.9, 6, "79% Cl 3p"], [13.7, 28.9, 2, "56% C 2p, 41% H 1s"], [14.2, 26.7, 4, "58% C 2p, 34% H 1s"], [15.5, 26.1, 4, "66% C 2p, 27% H 1s"], [15.9, 23.9, 2, "68% C 2p, 25% H 1s"], [18.3, 36.5, 2, "39% C 2p, 30% C 2s"], [22.7, 35.4, 4, "48% C 2s, 33% H 1s"], [24.3, 16.5, 4, "92% Cl 3s"], [24.7, 20.8, 2, "66% Cl 3s"], [25.4, 30.0, 2, "48% C 2s, 20% Cl 3s"], [38.0, 40.2, 6, "97% Zr 4p"], [62.2, 27.8, 2, "97% Zr 4s", "DFT's"], [279.9, 435.5, 8, "99% C 1s", "DFT's"]], "BEB_cross_section_Å²": {"10 eV": 0.129, "12 eV": 0.481, "15 eV": 3.6, "20 eV": 9.96, "30 eV": 18.5, "50 eV": 25.1, "70 eV": 26.2, "100 eV": 25.2, "200 eV": 19.6, "500 eV": 11.3, "1000 eV": 6.81}, "its_peak": {"eV": 70, "Å²": 26.2}, "BEB_rate_coefficient_for_Maxwellian_electrons_m³_per_s": {"kT = 2 eV": 5.3e-16, "kT = 3 eV": 4.9e-15, "kT = 5 eV": 3.4e-14, "kT = 10 eV": 1.8e-13}, "agreement": "Its first level, at 9.14 eV, is 3% above ωB97M-V's vertical ionisation energy. Its peak is 14% above that on Hartree–Fock's levels, and its rate at kT = 3 eV is 32% above theirs."}, "in_ωB97M-V": {"dipole_moment_D": 2.36, "mean_polarisability_Å³": 20.0}, "atoms_in_ωB97X-D3(BJ)_Å": "Zr 0.000 0.000 0.000; C 1.401 -2.207 -1.471; C 0.844 -0.819 -1.812; C 1.952 0.137 -2.272; C -0.291 -0.903 -2.841; H 0.617 -2.889 -1.102; H 2.197 -2.158 -0.710; H 1.841 -2.675 -2.372; H 2.754 0.233 -1.521; H 1.565 1.147 -2.490; H 2.422 -0.238 -3.201; H 0.087 -1.313 -3.796; H -1.107 -1.564 -2.505; H -0.724 0.087 -3.063; Cl -0.817 2.110 -0.585; Cl -1.682 -1.492 0.638; Cl 1.764 0.095 1.530", "run_times": ["ωB97X-D3(BJ) relaxations of a neutral species, with its vibrations, and its single points in four functionals and with spin–orbit coupling, and its ions at that structure, its Hartree–Fock orbitals and its dipole in small fields, in PySCF (17 atoms): 1,910 s on 8 vCPUs (AMD EPYC).", "ωB97X-D3(BJ) single points of a neutral and its cation, with the neutral's Hartree–Fock orbitals and G0W0 levels, in PySCF (17 atoms): 279 s on 8 vCPUs (AMD EPYC)."]}